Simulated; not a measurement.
{"formula": "C28H26N2O4Ti", "space_group": "C2", "property": "band gap", "method": {"name": "HSE06, without phonons or spin–orbit coupling, but for the values that name the coupling", "program": "dft", "known_error": ""}, "notes": ["Coordinates of k are in the reciprocal axes of the conventional cell."], "structure": {"cell": {"a": 24.981, "b": 7.294, "c": 6.299, "beta": 99.2}, "sites": [["N", "4c", 0.0262, 0.0042, 0.2229], ["H", "4c", 0.015, 0.5011, 0.6941], ["H", "4c", 0.0474, 0.832, 0.5777], ["H", "4c", 0.0578, 0.4499, 0.1121], ["H", "4c", 0.0929, 0.132, 0.8184], ["H", "4c", 0.1137, 0.7505, 0.2488], ["H", "4c", 0.1256, 0.0856, 0.0828], ["H", "4c", 0.1281, 0.5139, 0.5815], ["H", "4c", 0.1462, 0.1607, 0.5428], ["H", "4c", 0.1755, 0.6946, 0.5604], ["H", "4c", 0.1974, 0.4897, 0.7011], ["H", "4c", 0.211, 0.8593, 0.1102], ["H", "4c", 0.2014, 0.3343, 0.0214], ["H", "4c", 0.2327, 0.1327, 0.4098], ["Ti", "2a", 0, 0.8146, 0], ["C", "4c", 0.0407, 0.1373, 0.3251], ["C", "4c", 0.04, 0.597, 0.7963], ["C", "4c", 0.0579, 0.7698, 0.7345], ["C", "4c", 0.0627, 0.5691, 0.0157], ["C", "4c", 0.0901, 0.8521, 0.9142], ["C", "4c", 0.0929, 0.7261, 0.0874], ["C", "4c", 0.1185, 0.0327, 0.9179], ["C", "4c", 0.172, 0.0133, 0.8359], ["C", "4c", 0.1698, 0.5459, 0.5646], ["C", "4c", 0.1792, 0.0869, 0.6389], ["C", "4c", 0.2155, 0.9202, 0.9567], ["C", "4c", 0.2285, 0.0725, 0.5631], ["C", "4c", 0.2282, 0.483, 0.3121], ["C", "4c", 0.2352, 0.4055, 0.1153], ["O", "4c", 0.0555, 0.2704, 0.4279], ["O", "4c", 0.1783, 0.4628, 0.3681]], "relaxed_in": "r²SCAN+rVV10", "starting_structure": "a measured one from the Crystallography Open Database"}, "values": {"band_gap_eV": 2.79, "gap_type": "indirect", "valence_top_at": "zone-boundary point k = (0, 0, 0.5)", "conduction_bottom_at": "zone-boundary point k = (1, 0, 0)", "least_direct_gap_eV": 2.83, "least_direct_gap_at": "zone-boundary point k = (0, 0, 0.5)", "band_gap_with_spin_orbit_eV": 2.79}, "ground_state": {"method": "r²SCAN+rVV10", "program": "dft", "energy_above_hull_meV_per_atom": 226, "band_gap_eV": 1.84, "magnetic_order": "none"}, "notes_on_the_results": {"notes": ["Spin–orbit coupling doesn't change the gap in r²SCAN on this structure, and so is taken not to change HSE06's."]}, "run_times": {"this_property": ["HSE06 single point with band energies (61 atoms, 20 k-points, bands at 4 k-points): 48 s on 32 vCPUs (Intel Xeon).", "r²SCAN single point, 2 runs (61 atoms): 15 s (20 k-points) and 26 s (75 k-points) on 16 vCPUs (AMD EPYC).", "r²SCAN single point with band energies, 3 runs (61 atoms, 20 k-points): from 23 s (bands at 37 k-points) to 27 s (bands at 67 k-points) on 16 vCPUs (AMD EPYC), summing to 76 s.", "r²SCAN+SOC single point with band energies (61 atoms, 20 k-points, with a search for the band edges over many further k-points): 1.8 min on 16 vCPUs (AMD EPYC).", "Together these used 85 vCPU-minutes.", "Of these, the runs added for a study of the band edges with spin–orbit coupling (methods run: r²SCAN, r²SCAN+SOC) used 59 vCPU-minutes.", "A calculation may also rest on runs that weren't added for it."]}}